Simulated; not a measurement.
{"formula": "C14H20Cl4N2O4U", "space_group": "P-1", "property": "effective masses", "method": {"name": "r²SCAN+rVV10 without spin–orbit coupling or phonons, as the bare bands' conductivity masses, averaged over each edge's carriers at 300 K", "program": "The DFT code and BoltzTraP2 26.3.1"}, "notes": ["A carrier's mass is the harmonic mean over directions.", "The distance to the next band is the least at one k-point, among the states within 0.1 eV of the edge.", "A density-of-states mass gives the effective density of states at 300 K, and can lie under the conductivity mass where a band isn't parabolic.", "Values are capped at 50 mₑ. A heavier mass is only rough, and the interpolation's noise can make it far too light.", "In reality an actinide's 5f bands are much changed by spin–orbit coupling and by correlation, which are left out, so the figures for any edge that is made of them are only a rough guide.", "Coordinates of k are in the reciprocal axes of the conventional cell.", "The remaining notes are on the crystal's structure and ground state.", "In a crystal of molecules, the gap in r²SCAN+rVV10 was typically 35 to 45% narrower than by G₀W₀ in our tests.", "With spin–orbit coupling a gap in r²SCAN+rVV10 is usually too narrow, so it needn't be nearer the real one than the gap without."], "values": {"electron_mass_mₑ": "over 50", "electron_masses_by_direction_mₑ": {"at 6° from [1−11]": "over 50", "at 12° from [11−1]": "over 50", "at 16° from [011]": "over 50"}, "electron_density_of_states_mass_mₑ": 29, "effective_density_of_conduction_states_at_300_K_per_cm3": 3.9e+21, "conduction_bottom_at": "zone-boundary point k = (0.5, 0.5, 0.5)", "distance_to_the_next_conduction_band_eV": 0.15, "hole_mass_mₑ": 33, "hole_masses_by_direction_mₑ": {"at 14° from [10−1]": 15, "at 10° from [101]": "over 50", "at 12° from the normal to the ac plane": "over 50"}, "hole_density_of_states_mass_mₑ": 13, "effective_density_of_valence_states_at_300_K_per_cm3": 1.2e+21, "valence_top_at": "zone-boundary point k = (0.5, 0.5, 0.5)", "distance_to_the_next_valence_band_eV": 0.39}, "structure": {"cell": {"a": 7.626, "b": 8.494, "c": 9.11, "alpha": 63.63, "beta": 67.88, "gamma": 83.38}, "sites": [["N", "2i", 0.0365, 0.3415, 0.3179], ["H", "2i", 0.0186, 0.5663, 0.1066], ["H", "2i", 0.0958, 0.6367, 0.6053], ["H", "2i", 0.0613, 0.1179, 0.5272], ["H", "2i", 0.2152, 0.3402, 0.5781], ["H", "2i", 0.3218, 0.5179, 0.897], ["H", "2i", 0.3683, 0.0501, 0.3368], ["H", "2i", 0.3643, 0.4887, 0.3616], ["H", "2i", 0.4597, 0.7727, 0.5242], ["H", "2i", 0.498, 0.2515, 0.0166], ["H", "2i", 0.4905, 0.2557, 0.6706], ["U", "1a", 0, 0, 0], ["C", "2i", 0.1034, 0.4554, 0.1471], ["C", "2i", 0.1268, 0.1989, 0.3872], ["C", "2i", 0.2708, 0.4263, 0.0352], ["C", "2i", 0.295, 0.1645, 0.2807], ["C", "2i", 0.3449, 0.4258, 0.5018], ["C", "2i", 0.3673, 0.2786, 0.1023], ["C", "2i", 0.4864, 0.6769, 0.4699], ["O", "2i", 0.1578, 0.1861, 0.9099], ["O", "2i", 0.3196, 0.5594, 0.562], ["Cl", "2i", 0.1804, 0.8056, 0.2177], ["Cl", "2i", 0.2269, 0.8972, 0.7564]], "relaxed_in": "r²SCAN+rVV10", "starting_structure": "a measured one from the Crystallography Open Database"}, "ground_state": {"method": "r²SCAN+rVV10", "program": "dft", "energy_above_hull_meV_per_atom": 180, "magnetic_order": "none"}, "notes_on_the_results": {"notes": ["Electrons, whose edge lies at the zone-boundary point k = (0.5, 0.5, 0.5): 11000 mₑ at 6° from [1−11], 21000 at 12° from [11−1] and 32000 at 16° from [011], with a harmonic mean of 18000. Their density-of-states mass, with all bands and valleys, is 28.8 mₑ. At the edge's own wavevector, the next band lies 0.17 eV higher. Among the states within 0.1 eV of the edge, that vertical distance falls to about 0.15 eV.", "Holes, whose edge lies at the zone-boundary point k = (0.5, 0.5, 0.5): 14.9 mₑ at 14° from [10−1], 68 at 10° from [101] and 120 at 12° from the normal to the ac plane, with a harmonic mean of 33.3. Their density-of-states mass, with all bands and valleys, is 12.9 mₑ. At the edge's own wavevector, the next band lies 0.47 eV lower. Among the states within 0.1 eV of the edge, that vertical distance falls to about 0.39 eV."], "on_the_method": {"known_error": "We have no test on crystals of molecules or on bands as narrow as its electrons' and holes', whose masses depend strongly on the functional, and whose real carriers often hop as small polarons."}}, "run_times": {"this_property": ["r²SCAN+rVV10 single point with band energies, 4 runs (45 atoms, 3×3×3 k-mesh): from 12 s (bands at 62 k-points) to 26 s (bands at 320 k-points) on 16 vCPUs, summing to 82 s.", "BoltzTraP2, band interpolation and Boltzmann transport (45 atoms, 6 bands, 69 irreducible k-points): 3 s on 4 vCPUs (AMD EPYC).", "Together these used 22 vCPU-minutes."]}}